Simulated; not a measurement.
{"material": "amorphous Ni₅₀W₃₃B₁₇", "nominal_atomic_percent": {"B": 17.0, "Ni": 50.0, "W": 33.0}, "how_its_cells_were_made": "The learned potential PET-MAD-S 1.6 cooled 6 melts of about 100 atoms (starting temperature 4000 to 4400 K) at 110 to 120 K/ps, with its pressure corrected to DFT's, to 45% of their starting temperature, and then to 300 K in a few ps. VASP, in r²SCAN at one k-point, without spin, then relaxed each glass's atoms and volume at 0 K. So fast a quench leaves more disorder than a real glass has, and the composition may really crystallise or unmix.", "cell": "Number 3 of 6. One cell's values scatter about the glass's.", "atoms_in_the_cell": {"B": 16, "Ni": 48, "W": 32}, "structure": {"method": "A learned potential's quench, relaxed in r²SCAN by VASP.", "cubic_cell_side_angstrom": 10.371, "positions_angstrom": {"B": [[4.09, 1.52, 4.53], [3.13, 0.09, 1.67], [7.45, 0.65, 0.71], [1.71, 10.2, 0.74], [9.66, 1.66, 9.33], [4.18, 7.6, 3.77], [7.0, 5.28, 8.67], [1.68, 4.87, 5.71], [4.75, 4.55, 6.27], [7.67, 1.67, 4.24], [4.56, 1.38, 9.36], [1.63, 0.87, 6.99], [2.55, 4.84, 9.74], [8.68, 7.69, 9.27], [9.42, 8.51, 2.01], [7.14, 9.15, 4.57]], "Ni": [[3.25, 5.92, 2.92], [0.57, 9.91, 2.5], [5.1, 7.74, 10.16], [7.53, 6.2, 10.37], [6.3, 2.05, 10.16], [4.02, 3.4, 9.58], [7.87, 1.38, 8.21], [5.22, 5.67, 4.39], [4.35, 0.25, 7.33], [2.85, 1.81, 8.26], [5.97, 4.45, 10.24], [3.79, 10.07, 3.44], [5.89, 8.72, 3.06], [0.79, 7.58, 2.48], [2.97, 1.54, 0.35], [5.19, 4.2, 2.35], [0.64, 5.58, 9.0], [0.63, 1.49, 1.03], [1.16, 6.07, 4.22], [4.7, 8.17, 7.79], [2.56, 0.45, 5.35], [0.14, 8.07, 8.58], [0.06, 4.27, 7.04], [1.26, 8.36, 0.26], [0.43, 3.55, 1.98], [6.51, 8.95, 6.51], [6.74, 2.0, 2.25], [4.1, 2.49, 6.34], [9.2, 5.74, 5.35], [6.9, 7.43, 8.37], [7.51, 4.97, 3.9], [8.9, 6.04, 8.06], [6.2, 1.28, 6.4], [9.57, 4.73, 0.39], [7.11, 7.21, 4.63], [9.64, 7.17, 0.53], [8.02, 7.08, 2.41], [8.72, 2.22, 0.68], [4.55, 8.86, 5.36], [3.95, 5.77, 0.53], [8.63, 7.84, 6.53], [1.67, 2.59, 6.09], [9.7, 5.49, 2.78], [4.4, 1.92, 2.57], [8.74, 2.91, 3.18], [8.56, 9.44, 8.35], [5.99, 0.53, 4.13], [10.09, 1.77, 7.26]], "W": [[8.21, 10.23, 2.85], [3.47, 9.64, 9.64], [8.29, 3.08, 5.94], [6.84, 5.47, 6.43], [2.04, 8.48, 4.42], [2.01, 1.77, 3.21], [0.24, 3.73, 4.43], [5.34, 10.37, 1.21], [8.26, 0.18, 5.92], [6.06, 3.23, 7.83], [9.5, 10.02, 0.3], [3.32, 8.19, 1.68], [0.96, 0.22, 8.96], [0.73, 6.72, 6.63], [5.68, 6.57, 2.02], [7.56, 4.32, 1.61], [2.59, 7.05, 8.97], [0.17, 9.57, 6.48], [10.18, 1.03, 4.43], [6.16, 10.06, 8.89], [2.69, 4.35, 7.57], [3.21, 3.87, 4.4], [3.36, 6.51, 5.8], [9.55, 8.24, 4.31], [8.6, 3.67, 8.75], [2.88, 3.73, 1.52], [2.55, 8.93, 7.08], [7.31, 8.69, 0.52], [4.81, 5.76, 8.38], [1.0, 3.16, 9.52], [1.38, 5.77, 1.07], [5.88, 3.15, 4.59]]}}, "density": {"method": "The volume that VASP's r²SCAN gave after the learned potential's quench.", "known_error": "Against 31 measured amorphous metals it was 3% high on average, and its root-mean-square error in a change was 9%.", "g_per_cm3": 13.2}, "resistivity": {"method": "Calculated by the Kubo–Greenwood formula, in r²SCAN without spin, by our plane-wave PAW DFT code, at 500 eV on a shifted 3×3×3 mesh. The formula's delta function is broadened to a half-width of 0.1 eV at 1/e of its height. The conductivity is averaged over the axes. The structure is VASP's relaxed one, with no thermal motion, so the temperature enters only by the Fermi function. Spin–orbit coupling, localisation beyond the cell, and a real sample's impurities, voids and surfaces are left out.", "known_error": "It narrowly missed our bar on 93 measured amorphous metals with under 40% of Mn, Fe and Co. It was about 10% low on average, and the root-mean-square error of the logarithm was 26% (32% among films), against 53% for one constant. By a split made afterwards, the 71 that are based on transition metals give 21% against 28%, with 83% of clearly different pairs in the right order, where our bar is 85%. All ten that measure over 300 µΩ cm came out at 0.4 to 0.7 of that. Only one of the 93 held nitrogen, and none was a boride or phosphide of an early transition metal.", "at_300_k_microohm_cm": 156.0, "at_other_broadenings_microohm_cm": {"0.05 eV": 154.0, "0.2 eV": 150.0, "0.4 eV": 147.0}, "notes_on_the_results": {"cautions": ["Among the checked alloys that were calculated at 100 to 200 µΩ cm, one constant did as well as this method (22%), so a small difference from another such alloy may not be real."]}}, "density_of_states": {"method": "Our sums over the same levels, in r²SCAN without spin, by our plane-wave PAW DFT code, each broadened by exp(−x²/s²) with s = 0.15 eV, and counting both spins.", "known_error": "It wasn't checked against measurements. A measured Sommerfeld coefficient is larger than the bare one, by the electrons' coupling to vibrations and spins.", "at_the_fermi_level_per_ev_and_atom": 0.68}, "run_times": ["r²SCAN ground state and Kubo–Greenwood sums in our DFT code (96 atoms): 169 s on 16 vCPUs (AMD EPYC)."]}